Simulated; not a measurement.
{"formula": "Ba3Al2Si2", "space_group": "Immm", "property": "phonon spectrum", "method": {"name": "harmonic phonons by finite displacements in r²SCAN", "program": "The DFT code for the forces and phonopy 4.13 for the interpolation, with our own scripts for the force constants and sums", "known_error": "In our tests on crystals that r²SCAN makes metals without moments, the entropy at 298 K was typically 2% from the measured one and at worst 13% too low (13 crystals), the highest optical frequency at Γ, without any longitudinal shift, typically 4% and at worst 14% (14), and the zone's boundary wasn't tested."}, "notes": ["The force constants are from frozen waves at 12 distinct wavevectors, on a superlattice that is at least 13 Å across. The softest waves were calculated again with more k-points.", "The electrons are smeared by 0.15 eV, which weakens any anomaly that comes from the Fermi surface.", "The sums over the modes are given whether or not the crystal survives to each temperature, and leave out anharmonicity, thermal expansion and the electrons' part.", "The k-points can move a metal's low modes far: in our tests a denser mesh raised one by half in one metal, and made a large imaginary one real in another.", "An instability that the Fermi surface causes between the calculated wavevectors could be missed, as could a weak one to a uniform strain.", "The Debye temperature is that of a Debye spectrum with the same mean frequency, and can lie far from the usual one, which rests on the sound waves.", "The dispersion's lines are in the reciprocal axes of the conventional cell, and run from Γ up to the wave that doubles the primitive cell. A point with * is interpolated, which is least sure for the lowest branches, and can make a real mode imaginary.", "Wavevectors q are in the reciprocal axes of the conventional cell."], "caution": "The crystal's structure or ground state is in some doubt; see the notes after the results.", "values": {"has_imaginary_modes": false, "highest_frequency_cm-1": 369, "optical_frequencies_at_gamma_cm-1": [54, 66, 66, 75, 81, 84, 134, 134, 138, 139, 147, 171, 188, 210, 291, 337, 339, 368], "frequencies_at_zone_boundary_cm-1": {"q = (0, 0, 1)": [23, 35, 43, 45, 48, 66, 72, 82, 91, 133, 138, 139, 143, 147, 170, 192, 196, 295, 337, 339, 369], "q = (0, 1/2, 1/2)": [56, 56, 64, 64, 68, 75, 78, 88, 94, 119, 130, 150, 152, 165, 169, 173, 197, 288, 336, 340, 363], "q = (1/2, 1/2, 0)": [62, 68, 68, 72, 73, 73, 82, 89, 90, 146, 147, 149, 158, 164, 182, 201, 250, 296, 296, 297, 346], "q = (1/2, 0, 1/2)": [64, 64, 70, 71, 72, 85, 88, 90, 99, 145, 151, 155, 166, 187, 188, 201, 254, 291, 299, 299, 349]}, "dispersion_cm-1": {"(ζ, 0, 0)": {"ζ = 0": [0, 0, 0, 54, 66, 66, 75, 81, 84, 134, 134, 138, 139, 147, 171, 189, 210, 291, 337, 339, 368], "ζ = 1/4*": [44, 48, 62, 64, 72, 74, 81, 83, 89, 142, 142, 146, 167, 178, 188, 192, 208, 268, 329, 329, 359], "ζ = 1/2": [62, 68, 68, 71, 72, 85, 88, 90, 99, 145, 151, 156, 165, 187, 188, 201, 254, 292, 296, 301, 349], "ζ = 3/4*": [47, 58, 58, 59, 73, 75, 84, 84, 84, 141, 142, 144, 162, 178, 190, 192, 207, 269, 325, 333, 359], "ζ = 1": [23, 35, 43, 45, 48, 66, 72, 82, 91, 133, 138, 139, 143, 147, 170, 192, 196, 295, 337, 339, 369]}, "(0, ζ, 0)": {"ζ = 0": [0, 0, 0, 54, 66, 66, 75, 81, 84, 134, 134, 138, 139, 147, 171, 189, 210, 291, 337, 339, 368], "ζ = 1/4*": [41, 42, 57, 62, 65, 68, 73, 84, 85, 131, 132, 147, 148, 155, 163, 181, 204, 289, 337, 339, 365], "ζ = 1/2": [56, 57, 63, 66, 68, 73, 79, 88, 94, 119, 130, 150, 152, 165, 169, 173, 197, 288, 336, 340, 363], "ζ = 3/4*": [43, 49, 50, 56, 72, 74, 78, 82, 86, 131, 133, 148, 148, 152, 165, 183, 196, 292, 337, 340, 366], "ζ = 1": [23, 35, 43, 45, 48, 66, 72, 82, 91, 133, 138, 139, 143, 147, 170, 192, 196, 295, 337, 339, 369]}, "(0, 0, ζ)": {"ζ = 0": [0, 0, 0, 54, 66, 66, 75, 81, 84, 134, 134, 138, 139, 147, 171, 189, 210, 291, 337, 339, 368], "ζ = 1/4*": [7, 10, 16, 52, 63, 67, 77, 78, 86, 133, 136, 138, 139, 147, 171, 189, 208, 291, 337, 339, 368], "ζ = 1/2": [14, 20, 31, 48, 57, 69, 74, 79, 88, 133, 138, 138, 139, 147, 171, 190, 203, 293, 337, 339, 368], "ζ = 3/4*": [20, 29, 43, 44, 50, 69, 71, 81, 90, 133, 138, 139, 141, 147, 170, 192, 198, 294, 337, 339, 369], "ζ = 1": [23, 35, 43, 45, 48, 66, 72, 82, 91, 133, 138, 139, 143, 147, 170, 192, 196, 295, 337, 339, 369]}}, "density_of_states": {"bin_width_cm-1": 20, "percent_of_modes": [0, 1, 7, 21, 13, 0, 4, 14, 9, 7, 4, 1, 1, 3, 3, 3, 6, 3, 2]}, "mean_frequency_cm-1": 155, "mean_frequency_by_element_cm-1": {"Ba": 76, "Al": 229, "Si": 201}, "debye_temperature_of_the_mean_frequency_K": 298, "widest_gap_cm-1": 20, "branch_groups": [{"branches": 9, "range_cm-1": [0, 99], "kinetic_energy_percent": {"Ba": 95}}, {"branches": 8, "range_cm-1": [119, 254], "kinetic_energy_percent": {"Si": 54, "Al": 41}}, {"branches": 4, "range_cm-1": [267, 369], "kinetic_energy_percent": {"Al": 62, "Si": 38}}], "zero_point_energy_meV_per_atom": 28.9, "vibrational_free_energy_meV_per_atom": {"50 K": 28, "100 K": 23, "200 K": 0, "298 K": -34, "600 K": -181, "1000 K": -434}, "vibrational_entropy_J_per_K_mol_atoms": {"50 K": 5.6, "100 K": 14.8, "200 K": 28.4, "298 K": 37.5, "600 K": 54.4, "1000 K": 67.0}, "isochoric_heat_capacity_J_per_K_mol_atoms": {"50 K": 9.6, "100 K": 16.8, "200 K": 22.0, "298 K": 23.5, "600 K": 24.6, "1000 K": 24.8}, "isochoric_specific_heat_at_298_K_J_per_g_K": 0.315, "mean_on_site_force_constant_N_per_m": {"Ba": 51, "Al": 96, "Si": 76}, "rms_displacement_along_one_axis_at_298_K_Å": {"Ba": 0.11, "Al": 0.104, "Si": 0.107}, "rms_displacement_along_one_axis_at_0_K_Å": {"Ba": 0.042, "Al": 0.057, "Si": 0.059}, "rms_displacement_by_axis_at_298_K_Å": {"Ba": {"a": 0.111, "b": 0.108, "c": 0.112}, "Al": {"a": 0.094, "b": 0.119, "c": 0.097}, "Si": {"a": 0.091, "b": 0.122, "c": 0.104}}}, "structure": {"cell": {"a": 4.309, "b": 5.149, "c": 19.971}, "sites": [["Ba", "2a", 0, 0, 0], ["Ba", "4j", 0.5, 0, 0.1846], ["Al", "4i", 0, 0, 0.4348], ["Si", "4j", 0.5, 0, 0.3667]], "relaxed_in": "r²SCAN", "starting_structure": "a measured one from the Crystallography Open Database"}, "ground_state": {"method": "r²SCAN", "program": "dft", "energy_above_hull_meV_per_atom": 0, "magnetic_order": "none"}, "notes_on_the_results": {"notes": ["The zone's boundary is listed only where a wave doubles the cell. The softest mode there has 75% of its kinetic energy on Ba, 12% on Al and 12% on Si, and moves the atoms mostly along a.", "The remaining notes are on the crystal's structure and ground state.", "Its volume ends 6% larger than in the measured structure from which it began, which is beyond the usual error."]}, "run_times": {"this_property": ["r²SCAN single point (7 atoms, 512 k-points): 16 s on 4 vCPUs (AMD EPYC).", "r²SCAN single point, 77 runs: from 12 s (7 atoms, 512 k-points) to 2.0 min (28 atoms, 128 k-points) on 16 vCPUs, summing to 61 min.", "phonopy, phonon spectrum and thermal properties from given force constants (7 atoms): 2 s on 4 vCPUs (AMD EPYC).", "phonopy, phonon density of states from given force constants (7 atoms): 1 s on 4 vCPUs (AMD EPYC).", "phonopy, phonon dispersion from given force constants (7 atoms): 2 s on 4 vCPUs (AMD EPYC).", "Together these used 16 vCPU-hours."]}}